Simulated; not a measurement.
{"material": "amorphous Hf₀.₅Ti₀.₅O₁.₂₂N₀.₅₂ on Si", "family": "amorphous insulators on silicon, germanium and other cubic channels", "design": {"channel": "Si", "host": "Hf", "guest": "Ti", "share": 0.5, "nitrogen": 0.3}, "what": "one cell of amorphous Hf₀.₅Ti₀.₅O₁.₂₂N₀.₅₂", "formula": "Hf19Ti19N20O46", "method": "Quenched from the melt with the learned potential PET-MAD, which also gave the vibrations, and relaxed with its cell in r²SCAN (our DFT code). The gap with vibrations is from one snapshot, so its difference from the gap at rest is noisy. A gap is at Γ. It passes over one filled level for every 20 anions, and up to as many empty ones that are spread over fewer than ten atoms. The optical permittivity is from r²SCAN in VASP.", "check_against_measurements": {"summary": "This method failed its check, against internal photoemission from one group on 12 channels and photoemission from seven groups on silicon. Between channels, a change in the insulator's conduction edge over the channel's valence edge was 0.68 eV off (root mean square), where 0.5 was allowed and predicting no change gives 0.70. A change of insulator was 0.69 eV off for electrons, against 0.64, and 0.87 for holes, against 0.92. Without silica, both were about twice as far off as predicting no change. Against internal photoemission, the conduction edges of insulators other than silica lay 0.5 eV too low on silicon, on average, and 0.5 eV too high on germanium. Barriers for holes were 0.7 eV too high on average, and Al₂O₃'s and HfO₂'s on silicon 0.9 to 2.3 eV too high. Nine of the alloy channels weren't compared, SiGe among them. The channel's gap, which the barrier for electrons subtracts, is unchecked, as are the density, the permittivity and the bonds.", "properties": {}}, "caveats": ["By our own rule, a cell is partly crystallised if its cations' strongest Bragg peak is over half a perfect crystal's. Glassy ones have 0.15 to 0.4 of it, and some lie between.", "The hybrid's gaps of these glasses can miss those of real films by about 2 eV either way. Silica's is 9.9 eV against a measured 8.9 (Afanas'ev and Stesmans, 2000)."], "quench_ps": 13.8, "partly_crystallised": false, "density_g_cm3": 6.534, "optical_permittivity_zz": 5.19, "gap_ev": {"r2scan": 2.54, "hse06": 3.472, "dielectric_dependent_pbe0": 3.755, "dielectric_dependent_pbe0_with_vibrations": 3.591}, "cations": {"Hf": {"anions_around": 6.053, "median_bond_angstrom": 2.118}, "Ti": {"anions_around": 5.211, "median_bond_angstrom": 1.947}}, "largest_force_left_ev_angstrom": 0.036, "structure_from_learned_potential": {"lattice_angstrom": [[11.032, 0.0, 0.0], [0.0, 11.032, 0.0], [0.0, 0.0, 11.032]], "sites_fractional": [["O", 0.9472, 0.4547, 0.5173], ["O", 0.8174, 0.1848, 0.3974], ["O", 0.9069, 0.5958, 0.1154], ["O", 0.8391, 0.9671, 0.5167], ["N", 0.3402, 0.4391, 0.4559], ["O", 0.0945, 0.7684, 0.2211], ["Ti", 0.4914, 0.4338, 0.5092], ["Ti", 0.023, 0.4737, 0.8555], ["Ti", 0.6618, 0.9619, 0.4515], ["O", 0.2253, 0.4558, 0.8659], ["Hf", 0.6951, 0.2595, 0.5156], ["O", 0.472, 0.2711, 0.856], ["N", 0.133, 0.4299, 0.2916], ["Ti", 0.0134, 0.3389, 0.6045], ["Ti", 0.9187, 0.7291, 0.2223], ["O", 0.5289, 0.2883, 0.6168], ["Hf", 0.271, 0.0912, 0.179], ["O", 0.0136, 0.7928, 0.6086], ["N", 0.5194, 0.8026, 0.1652], ["O", 0.7133, 0.4406, 0.5554], ["Hf", 0.4918, 0.1251, 0.7123], ["Hf", 0.1003, 0.8683, 0.0563], ["Hf", 0.4272, 0.6168, 0.1594], ["O", 0.6669, 0.1185, 0.7822], ["N", 0.7685, 0.7289, 0.3048], ["N", 0.8766, 0.5467, 0.8438], ["Hf", 0.8274, 0.8227, 0.6363], ["O", 0.6946, 0.0056, 0.2961], ["O", 0.628, 0.5945, 0.7494], ["N", 0.8565, 0.2188, 0.6189], ["Hf", 0.8006, 0.9654, 0.9578], ["O", 0.4337, 0.483, 0.6754], ["O", 0.4357, 0.0446, 0.8909], ["N", 0.8346, 0.6435, 0.5866], ["Ti", 0.2505, 0.6108, 0.954], ["N", 0.0964, 0.7001, 0.9483], ["Hf", 0.872, 0.6977, 0.9507], ["N", 0.2482, 0.5498, 0.118], ["O", 0.0879, 0.939, 0.8829], ["Hf", 0.2804, 0.2812, 0.8778], ["N", 0.4384, 0.4273, 0.209], ["N", 0.6492, 0.814, 0.5591], ["O", 0.5206, 0.4933, 0.9297], ["Ti", 0.6676, 0.7282, 0.1604], ["Ti", 0.3912, 0.8656, 0.2765], ["Hf", 0.9949, 0.189, 0.0291], ["Hf", 0.1038, 0.7783, 0.7724], ["N", 0.325, 0.2472, 0.0554], ["O", 0.1782, 0.375, 0.5999], ["O", 0.8848, 0.1268, 0.8921], ["Ti", 0.1565, 0.0581, 0.7646], ["O", 0.1304, 0.1793, 0.8933], ["Hf", 0.5121, 0.166, 0.0214], ["Ti", 0.0115, 0.6228, 0.5623], ["N", 0.7131, 0.368, 0.7867], ["N", 0.857, 0.8367, 0.819], ["O", 0.1714, 0.6258, 0.4874], ["O", 0.515, 0.8174, 0.8311], ["O", 0.2689, 0.2368, 0.2962], ["O", 0.2715, 0.6856, 0.766], ["O", 0.5064, 0.8873, 0.3964], ["O", 0.2935, 0.163, 0.7317], ["Ti", 0.2881, 0.3798, 0.1719], ["Hf", 0.3929, 0.8286, 0.6997], ["O", 0.0174, 0.3833, 0.0213], ["N", 0.3455, 0.7064, 0.3054], ["O", 0.6176, 0.093, 0.5385], ["Ti", 0.2012, 0.335, 0.4153], ["O", 0.4376, 0.9812, 0.63], ["Hf", 0.4605, 0.8915, 0.0035], ["Ti", 0.5485, 0.414, 0.79], ["O", 0.7896, 0.4376, 0.287], ["Ti", 0.9349, 0.1128, 0.519], ["O", 0.2746, 0.9774, 0.3155], ["O", 0.6321, 0.9981, 0.0076], ["O", 0.5842, 0.3312, 0.3845], ["O", 0.8605, 0.0703, 0.0981], ["Ti", 0.533, 0.735, 0.4724], ["O", 0.6133, 0.5708, 0.1718], ["N", 0.6376, 0.2588, 0.133], ["Hf", 0.9592, 0.4373, 0.2031], ["N", 0.4006, 0.6933, 0.9842], ["Ti", 0.6049, 0.398, 0.2265], ["O", 0.9717, 0.606, 0.3449], ["O", 0.4466, 0.0466, 0.1419], ["O", 0.2847, 0.9022, 0.0799], ["O", 0.0472, 0.07, 0.6496], ["O", 0.2279, 0.9071, 0.7154], ["Ti", 0.7691, 0.5228, 0.7068], ["Hf", 0.7791, 0.5684, 0.4184], ["Ti", 0.5604, 0.6584, 0.8972], ["Hf", 0.7666, 0.1539, 0.2232], ["O", 0.9284, 0.2592, 0.1911], ["Hf", 0.176, 0.6234, 0.3013], ["O", 0.5826, 0.5773, 0.4311], ["O", 0.0557, 0.2302, 0.4704], ["N", 0.9035, 0.84, 0.0809], ["O", 0.4012, 0.7031, 0.5703], ["O", 0.981, 0.3368, 0.7738], ["Hf", 0.2643, 0.5435, 0.6272], ["O", 0.1024, 0.0618, 0.1105], ["Ti", 0.7951, 0.2219, 0.7814], ["N", 0.6877, 0.7214, 0.9867], ["N", 0.0771, 0.5729, 0.7051]]}, "structure_after_r2scan": {"lattice_angstrom": [[11.043, -0.065, 0.018], [-0.065, 11.023, 0.1], [0.018, 0.1, 11.102]], "sites_fractional": [["O", 0.9501, 0.4597, 0.5206], ["O", 0.8192, 0.1853, 0.3985], ["O", 0.9006, 0.595, 0.1104], ["O", 0.8396, 0.968, 0.5185], ["N", 0.3407, 0.4403, 0.4544], ["O", 0.0933, 0.7667, 0.2164], ["Ti", 0.4909, 0.4328, 0.5077], ["Ti", 0.0208, 0.4756, 0.8567], ["Ti", 0.6618, 0.9645, 0.4545], ["O", 0.2238, 0.4545, 0.8694], ["Hf", 0.6963, 0.2611, 0.5127], ["O", 0.4731, 0.2711, 0.859], ["N", 0.1313, 0.4284, 0.2926], ["Ti", 0.0149, 0.3413, 0.6054], ["Ti", 0.9185, 0.7271, 0.2153], ["O", 0.5322, 0.2877, 0.6186], ["Hf", 0.2702, 0.087, 0.1806], ["O", 0.0131, 0.7951, 0.6168], ["N", 0.5189, 0.8018, 0.1666], ["O", 0.7175, 0.4404, 0.5537], ["Hf", 0.4953, 0.126, 0.7176], ["Hf", 0.1004, 0.8675, 0.0524], ["Hf", 0.4272, 0.6144, 0.1621], ["O", 0.6725, 0.1159, 0.7883], ["N", 0.7704, 0.7274, 0.301], ["N", 0.878, 0.5529, 0.8404], ["Hf", 0.8267, 0.8244, 0.6386], ["O", 0.6968, 0.0055, 0.2991], ["O", 0.6274, 0.5933, 0.7475], ["N", 0.856, 0.2198, 0.6189], ["Hf", 0.7972, 0.9744, 0.9528], ["O", 0.4326, 0.4797, 0.6731], ["O", 0.4394, 0.0459, 0.8944], ["N", 0.8347, 0.6453, 0.5847], ["Ti", 0.2511, 0.6071, 0.9579], ["N", 0.1016, 0.6986, 0.9479], ["Hf", 0.8618, 0.7013, 0.9469], ["N", 0.2478, 0.5462, 0.1206], ["O", 0.0881, 0.9373, 0.8797], ["Hf", 0.2809, 0.2813, 0.8784], ["N", 0.4378, 0.4226, 0.207], ["N", 0.6483, 0.8148, 0.5605], ["O", 0.5137, 0.4932, 0.9263], ["Ti", 0.6664, 0.7285, 0.1605], ["Ti", 0.3921, 0.864, 0.2781], ["Hf", 0.9971, 0.1888, 0.0317], ["Hf", 0.1124, 0.7763, 0.7723], ["N", 0.3226, 0.2445, 0.0558], ["O", 0.179, 0.3768, 0.5997], ["O", 0.8881, 0.1337, 0.8933], ["Ti", 0.1579, 0.059, 0.7646], ["O", 0.1302, 0.1799, 0.8921], ["Hf", 0.5117, 0.1654, 0.025], ["Ti", 0.0129, 0.6269, 0.5666], ["N", 0.7119, 0.3692, 0.7866], ["N", 0.8432, 0.8428, 0.8198], ["O", 0.1686, 0.6273, 0.4859], ["O", 0.5093, 0.8175, 0.8299], ["O", 0.2655, 0.234, 0.2949], ["O", 0.2771, 0.6851, 0.7635], ["O", 0.5081, 0.8866, 0.3969], ["O", 0.2967, 0.1638, 0.735], ["Ti", 0.2874, 0.3742, 0.1711], ["Hf", 0.3957, 0.8299, 0.6934], ["O", 0.0149, 0.3846, 0.02], ["N", 0.3439, 0.7039, 0.3033], ["O", 0.6219, 0.0938, 0.5422], ["Ti", 0.2001, 0.3333, 0.4143], ["O", 0.4398, 0.987, 0.6314], ["Hf", 0.4593, 0.8892, 0.003], ["Ti", 0.5477, 0.4147, 0.7886], ["O", 0.7894, 0.4341, 0.2884], ["Ti", 0.934, 0.1155, 0.521], ["O", 0.275, 0.9723, 0.3171], ["O", 0.6309, 0.9953, 0.0108], ["O", 0.5815, 0.3311, 0.3851], ["O", 0.8597, 0.0708, 0.0978], ["Ti", 0.5352, 0.7341, 0.4717], ["O", 0.612, 0.5693, 0.1757], ["N", 0.64, 0.257, 0.1346], ["Hf", 0.9569, 0.4374, 0.2014], ["N", 0.4002, 0.6924, 0.9877], ["Ti", 0.604, 0.3951, 0.226], ["O", 0.9698, 0.6011, 0.3364], ["O", 0.4453, 0.045, 0.1447], ["O", 0.284, 0.9029, 0.0783], ["O", 0.0478, 0.0729, 0.6514], ["O", 0.2329, 0.9089, 0.7163], ["Ti", 0.7691, 0.5249, 0.7046], ["Hf", 0.7832, 0.5676, 0.4168], ["Ti", 0.5559, 0.6576, 0.8936], ["Hf", 0.7704, 0.1535, 0.2243], ["O", 0.9326, 0.2577, 0.1926], ["Hf", 0.1733, 0.6217, 0.3011], ["O", 0.5845, 0.5777, 0.4322], ["O", 0.0565, 0.2335, 0.4721], ["N", 0.9013, 0.8398, 0.0746], ["O", 0.4014, 0.7023, 0.5671], ["O", 0.9764, 0.3417, 0.7725], ["Hf", 0.2667, 0.5464, 0.6248], ["O", 0.1024, 0.0583, 0.1096], ["Ti", 0.7981, 0.2261, 0.7811], ["N", 0.6801, 0.7141, 0.9869], ["N", 0.0818, 0.5756, 0.7057]]}, "run_times": ["r²SCAN and HSE06 on the channel's crystal in our DFT code (8 atoms): 26 s on 16 vCPUs (Intel Xeon).", "melt, quench and vibrations of the glass with PET-MAD, 6 runs (104 atoms): 1,940 to 2,462 s each on 4 vCPUs (AMD EPYC).", "r²SCAN relaxation of the glass in our DFT code, 6 runs (104 atoms): 212 to 543 s each on 16 vCPUs (AMD EPYC, Intel Xeon).", "levels of the glass in our DFT code, once with HSE06 and twice with dielectric-dependent PBE0, 6 runs (104 atoms): 396 to 839 s each on 16 vCPUs (AMD EPYC, Intel Xeon).", "melt and quench of the insulator on the channel with PET-MAD, 10 runs (217 atoms): 717 to 1,630 s each on 16 vCPUs (AMD EPYC, Intel Xeon).", "r²SCAN relaxation of the stack in our DFT code, 10 runs (217 atoms): 202 to 380 s each on 16 vCPUs (Intel Xeon)."]}